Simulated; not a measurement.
{"formula": "Ni3B", "space_group": "I-4", "property": "relaxed structure and formation energy", "method": {"name": "r²SCAN", "program": "dft", "known_error": "On alloys and other crystals with few anions or none in our tests, it missed measured formation enthalpies by 0.05 eV per atom and volumes by 1.5% on average. Its competing phases and elements may have used any of our builds. Put on one zero, their energies agreed within 0.13 meV per atom in nine of ten, but about one magnetic run in fifty ended in another state."}, "notes": ["A learned potential took the relaxation's first steps, and DFT finished it. No distortion of lower symmetry was looked for, except any that an order of spins or orbitals brings, so the crystal may be unstable against one.", "The hull is built from a list of measured and predicted phases of these elements, in the same method. Most of those were relaxed by a learned potential and then loosely by DFT, which in a few left the potential's cell as it was.", "In our tests the cohesive energies of 22 transition metals missed by 0.4 eV per atom on average, and a compound carries its elements' errors in proportion.", "The states at the Fermi level are averaged over about 0.1 eV.", "A label such as Ni1 counts that element's sites, in the structure's order.", "The formation energy is relative to ferromagnetic fcc Ni and α-rhombohedral B."], "structure": {"cell": {"a": 8.353, "c": 4.15}, "sites": [["Ni", "8g", 0.0177, 0.1397, 0.2398], ["Ni", "8g", 0.0889, 0.6032, 0.0055], ["Ni", "8g", 0.1859, 0.7127, 0.521], ["B", "8g", 0.0259, 0.2108, 0.7394]], "relaxed_in": "r²SCAN", "before_relaxation": {"source": "a guess, made by putting other elements into another crystal's structure, and relaxing or resizing it with learned potentials", "space_group": "I-4", "cell": {"a": 8.348, "c": 4.148}, "sites": [["Ni", "8g", 0.0072, 0.1407, 0.2458], ["Ni", "8g", 0.0932, 0.5989, 0.0101], ["Ni", "8g", 0.194, 0.7051, 0.5276], ["B", "8g", 0.0107, 0.2119, 0.7449]]}}, "values": {"formation_energy_eV_per_atom": -0.201, "energy_above_hull_meV_per_atom": 41, "cohesive_energy_eV_per_atom": 5.24, "band_gap_eV": 0.0, "states_at_fermi_level_per_eV_per_atom": 0.67, "unenhanced_sommerfeld_coefficient_mJ_per_K2_per_mol_of_atoms": 1.57, "density_g_per_cm3": 8.58, "volume_Å3_per_atom": 9.05, "magnetic_order": "none", "dimensions_of_bonding": 3, "is_polar": false, "nearest_neighbours_Å": {"Ni–B": 2.04}, "neighbours": {"Ni1": "4 B (2 at 2.13 and 2 at 2.16 Å) and 10 Ni at 2.35 to 2.73 Å", "Ni2": "2 B at 2.06 and 2.13 Å and 12 Ni at 2.28 to 2.66 Å", "Ni3": "3 B (1 at 2.04, 1 at 2.09 and 1 at 2.45 Å, the nearest two 112° apart) and 10 Ni at 2.35 to 2.63 Å", "B": "9 Ni (8 at 2.04 to 2.16 and 1 at 2.45 Å)"}, "lowest_mixture_of_other_formulas": [{"formula": "Ni5B2", "space_group": "C2/c", "share_of_atoms": 0.875, "formation_energy_eV_per_atom": -0.261, "structure_is_by_analogy": true}, {"formula": "Ni", "share_of_atoms": 0.125}], "energy_above_that_mixture_meV_per_atom": 28}, "measured": ["Measured on Ni3B (Pnma): Sommerfeld coefficient 2.8 mJ/(K²·mol of atoms) (single crystal).", "Measured on Ni3B (Pnma): band gap 0 eV (a metal, no gap).", "Measured on Ni3B (Pnma): density 8.19 g/cm³ (X-ray).", "Measured on Ni3B (Pnma): density 8.17 g/cm³ (298 K).", "Measured on Ni3B (orthorhombic, Pnma): density 8.2 g/cm³ (theoretical density).", "Measured on Ni3B (orthorhombic, Pnma): formation enthalpy -88.9 kJ/mol (298 K).", "Measured on Ni3B (orthorhombic, Pnma): formation enthalpy -88.9 kJ/mol, or -0.23 eV/atom (298 K).", "Measured on Ni3B (Pnma): volume 9.48 Å³/atom (293 K, diffraction)."], "notes_on_the_results": {"notes": ["The crystal lies 41 meV per atom above another structure of this formula, a measured one (COD 8102955) in space group Pnma. That structure has a formation energy of −0.241 eV per atom and 9.1 Å³ per atom, and is listed with 16 atoms in its primitive cell. On its own mesh of k-points, that structure's gap is zero in r²SCAN.", "No lower state came from starting with parallel or opposed spins."]}, "run_times": {"relaxation_and_ground_state": ["The learned potential PET-OMat, first guess at the structure, which DFT may not use (16 atoms): 10 s on 4 vCPUs (AMD EPYC).", "r²SCAN single point, 2 runs (16 atoms): 23 s (320 k-points, light settings) and 32 s (81 k-points, spin-polarised) on 4 vCPUs (AMD EPYC).", "r²SCAN single point, 9 runs: from 11 s (16 atoms, 320 k-points, spin-polarised, light settings) to 50 s (32 atoms, 160 k-points, spin-polarised, light settings) on 16 vCPUs (AMD EPYC), summing to 3.7 min.", "r²SCAN relaxation (16 atoms, 320 k-points, 9 steps): 23 s on 16 vCPUs (AMD EPYC).", "r²SCAN single point with band energies (16 atoms, 320 k-points, bands at 201 k-points): 20 s on 16 vCPUs (AMD EPYC).", "Together these used 75 vCPU-minutes."]}}